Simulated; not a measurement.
{"formula": "Be", "space_group": "Im-3m", "property": "orbital make-up of the electronic states", "method": {"name": "r²SCAN, with Löwdin's projections of the states", "program": "our DFT code", "known_error": "In our tests on 61 crystals, our DFT code and VASP agreed within 0.05 eV on a centre and 1 point on a share nine times in ten, but another choice of orbitals often changes a share by 10 to 60% of itself, and typically moves a centre by 0.1 eV, or by 0.3 for an early metal's d and 0.7 for a metal's p."}, "notes": ["Densities of states are of both spins, and are converged to about 5%, except beside narrow peaks and in dips. Those at the Fermi level are averaged over about 0.1 eV, so beside a steep edge they take in its tail.", "The remaining notes are on the crystal's structure and ground state.", "A real form can lie above another if it is made at high pressure or temperature. DFT can also misrank two forms, as r²SCAN puts rutile above anatase, and hcp Co above bcc."], "structure": {"cell": {"a": 2.5}, "sites": [["Be", "2a", 0, 0, 0]], "relaxed_in": "r²SCAN", "starting_structure": "a calculated one from the Materials Project"}, "values": {"states_at_the_fermi_level_per_eV_per_atom": 0.11, "mean_states_per_eV_per_atom_in_ranges_from_the_fermi_level": {"−1.5 to 0 eV": 0.071, "−0.3 to 0 eV": 0.097, "0 to 0.3 eV": 0.14, "0 to 1.5 eV": 0.32}}, "ground_state": {"method": "r²SCAN", "program": "our DFT code", "energy_above_hull_meV_per_atom": 99, "magnetic_order": "none"}, "notes_on_the_results": {"notes": ["This analysis names no shell of its elements.", "Within 1.5 eV of the Fermi level the density of states, per eV and atom and averaged over about 0.1 eV, is highest (0.47) at +0.45 eV. Within 1.5 eV of the Fermi level it is lowest (0.057) at −1.05 eV.", "The remaining notes are on the crystal's structure and ground state.", "Another structure of this formula, a measured one (COD 9017314) in space group P6_3/mmc, lies 99 meV per atom below the crystal."]}, "run_times": {"this_property": ["Our DFT code, r²SCAN single point with density of states (1 atom, 20×20×20 k-mesh, 37×37×37 k-mesh for the density of states): 3 s on 4 vCPUs (AMD EPYC)."]}}